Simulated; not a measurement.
{"step": "Ge–H + HF → Ge–F + H₂", "site": "a dangling bond on Ge, backed by three Ge", "place": "1.5 Å into the Ge from interface 2, Ge(001) under GeO₂", "stack": "GeO₂ on Ge(001)", "series": ["a molecule that takes the H off one passivated site (at H101, a dangling bond on Ge, backed by three Ge) in a stack of GeO₂ on Ge(001), by the molecule", "the step X–H + HF → X–F + H₂ (X is the site's own atom), at the dangling bonds in a stack of GeO₂ on Ge(001)"], "model": "The clean cell has 193 atoms and is 11.4 × 11.4 Å in the plane. It repeats 18 Å of Ge and 11 Å of amorphous GeO₂, with no vacuum. In the plane the Ge has r²SCAN's lattice constant (a = 5.677 Å). The film is one small, fully bonded network of about 3.6 g/cm³, which stands in for the glass. The channel's atoms with one, two and three bonds to O number 4, 4 and 0 at interface 1, and 1, 4 and 3 at interface 2. The cell is one of 48 networks that were annealed by switching bonds under a model of springs, with six H atoms on chosen sorts of site. The learned potential PET-MAD relaxed the lowest, and r²SCAN chose among eight for a low energy, a clean gap, a small field in the channel and a usual density. The cell was aged until 47 anneals and pushes with PET-MAD proposed nothing that r²SCAN put 0.01 eV lower. r²SCAN then relaxed its atoms and its period. A real interface has many local structures, and this is only one.", "method": "Plane-wave PAW DFT in our DFT code, with waves that fade out about a cutoff of 510 eV and end at 561, the one k-point (¼, ¼, ¼) and 0.01 eV of Gaussian smearing. A model of springs sketched routes for this step, with its possible partners and the sides from which they meet. A learned potential followed those, and proposed 3 routes. The meta-GGA r²SCAN took a single point at each one's top, and relaxed the ends of the lowest 2, with all atoms free in a fixed lattice. It ran a climbing-image nudged elastic band of five inner images on 2 of them, and the one with about the lowest top is given, with a preference for the named bonds and for low ends. The screened hybrid HSE06 then relaxed that route's ends and band again. The values in the double range-separated hybrid HISS are single points on HSE06's structures. The values in r²SCAN+rVV10 and the GGA RPBE are single points on r²SCAN's structures. The periodic images of each stage's fitted dipole are removed by this study's own model of layered dielectrics. Every functional's start, top and end were solved with a search for lower electronic states. This is one step at one site of one model, and another mechanism can be lower. The energies have no vibrations, tunnelling or temperature.", "known_errors": "Against 10 measured activation energies of H₂'s reaction with dangling bonds and of the H's loss, with zero-point terms, HSE06 was 0.35 eV off on average (16% of their size). That missed our marks, but beat predicting no change between like cases. The others' mean misses were: HISS 0.36 eV (17%), r²SCAN 0.39 eV (18%). At the Si and Ge of a channel, its barriers counted from H₂ in the gas were on average 0.33 eV too low (21%), and its energies to free an H atom 0.48 eV too high (18%). Some of the measured barriers count from H₂ dissolved in the oxide, which could move that first error by 0.1 eV (6%) either way. Those are all in Si, SiGe, SiC or SiO₂, and no other material's, passivant's or step's energy was checked. In 162 cases drawn at random, a wider search from another seed found a top over 0.1 eV lower in r²SCAN for 11, by up to 1.05 eV (65% of its barrier). In 124 cases, VASP's r²SCAN barrier on the same structures differed by 0.01 eV on average (0.9%). A site alone was relaxed once from the clean stack's structure, with no search for lower forms. ", "notes": ["In r²SCAN another route's start, with the reactants placed otherwise, lies 0.17 eV under this one's, so the barrier from there is that much higher."], "conventions": "The reaction energy is the end's less the start's. Each is this route's own local minimum, with the reactants or the products side by side, and their lowest form can lie well under it. Atoms keep their numbers in the clean stack, but for added ones and the site's own H, which follow those, and z runs across the layers. Each near atom is given in one periodic image, so a bond may cross the cell's edge. An IAO charge is an atom's charge in our DFT code's intrinsic atomic orbitals.", "bonds_in_HSE06": {"broken": ["Ge6–H194", "F195–H196"], "formed": ["Ge6–F195", "H194–H196"]}, "barrier_eV": {"HSE06": 1.78, "HISS": 1.93, "r²SCAN": 1.69, "r²SCAN+rVV10": 1.69, "RPBE": 1.49}, "reverse_barrier_eV": {"HSE06": 1.65, "HISS": 1.8, "r²SCAN": 1.63, "r²SCAN+rVV10": 1.62, "RPBE": 1.52}, "reaction_energy_eV": {"HSE06": 0.13, "HISS": 0.13, "r²SCAN": 0.06, "r²SCAN+rVV10": 0.07, "RPBE": -0.03}, "eV over the neutral passivated site alone and HF in the gas": {"start": {"HSE06": 0.1, "HISS": 0.05, "r²SCAN": -0.13, "r²SCAN+rVV10": -0.3, "RPBE": 0.48}, "top": {"HSE06": 1.88, "HISS": 1.98, "r²SCAN": 1.56, "r²SCAN+rVV10": 1.39, "RPBE": 1.98}, "end": {"HSE06": 0.23, "HISS": 0.19, "r²SCAN": -0.07, "r²SCAN+rVV10": -0.23, "RPBE": 0.46}}, "eV over the neutral passivated site alone and H₂ in the gas": {"start": {"HSE06": 0.15, "HISS": 0.11, "r²SCAN": 0.15, "r²SCAN+rVV10": 0.04, "RPBE": 0.56}, "top": {"HSE06": 1.94, "HISS": 2.04, "r²SCAN": 1.84, "r²SCAN+rVV10": 1.73, "RPBE": 2.06}, "end": {"HSE06": 0.28, "HISS": 0.24, "r²SCAN": 0.21, "r²SCAN+rVV10": 0.11, "RPBE": 0.54}}, "reaction_energy_between_the_separated_parts_eV": {"HSE06": -0.05, "HISS": -0.06, "r²SCAN": -0.28, "r²SCAN+rVV10": -0.34, "RPBE": -0.08}, "agreement_of_the_functionals": {"spread_of_the_barrier": "0.44 eV, or 25% of HSE06's barrier", "all_give_the_reaction_energy_one_sign": false}, "paths": {"HSE06": {"distance_along_it_angstrom": [0.0, 1.73, 3.52, 4.75, 5.98, 7.16, 8.5], "uncorrected_energy_eV": [0.0, 0.19, 1.78, 0.59, 0.21, 0.15, 0.13], "lengths_angstrom": {"Ge6–H194": [1.53, 1.52, 1.82, 2.56, 3.22, 3.6, 3.01], "Ge6–F195": [2.93, 2.86, 2.27, 1.81, 1.78, 1.78, 1.78], "H194–H196": [2.27, 1.99, 0.88, 0.74, 0.75, 0.74, 0.74], "F195–H196": [0.98, 0.97, 1.35, 1.97, 2.25, 2.51, 2.6]}}, "r²SCAN": {"distance_along_it_angstrom": [0.0, 1.74, 3.61, 5.33, 6.95, 8.0, 9.09], "uncorrected_energy_eV": [0.0, 0.15, 1.69, 0.28, 0.09, 0.09, 0.06], "lengths_angstrom": {"Ge6–H194": [1.53, 1.52, 1.83, 2.91, 3.43, 2.96, 3.04], "Ge6–F195": [2.95, 2.87, 2.28, 1.8, 1.78, 1.78, 1.78], "H194–H196": [2.26, 2.04, 0.87, 0.74, 0.74, 0.74, 0.74], "F195–H196": [0.98, 0.98, 1.36, 2.09, 2.41, 3.17, 2.61]}}}, "hydrogen's_vibrations_in_r²SCAN": {"moving_atoms_with_all_others_held": ["H194", "H196"], "harmonic_modes_per_cm": {"start": [549, 688, 835, 1101, 2099, 2694], "top": ["807i", 357, 918, 1013, 1419, 2529], "end": [305, 321, 358, 436, 589, 4399]}, "zero_point_energy_to_add_eV": {"barrier": {"H": -0.107, "D": -0.076}, "reverse_barrier": {"H": -0.011, "D": -0.008}, "reaction_energy": {"H": -0.096, "D": -0.068}}}, "rates": {"about": "Estimates as (kT/h) exp(−barrier/kT), with any zero-point term above, and with no entropy or tunnelling. They are for atoms that already lie as at that end, so the supply of a reactant isn't in them. A barrier under 0.15 eV has none, nor has a path with no top between its ends, or an end that is held or that lies over a dip. The isotope ratio is from the harmonic partition functions of the modes above. An error of 0.1 eV is a factor of 18 at 125 °C, and of 6 at 400 °C.", "forward at 125 °C": {"log10_per_second": {"HSE06": -8.3, "HISS": -10.2, "r²SCAN": -7.1, "r²SCAN+rVV10": -7.1, "RPBE": -4.6}, "spread_in_decades": 5.6, "rate_over_that_with_D_for_every_moving_H": 2.6}, "forward at 400 °C": {"log10_per_second": {"HSE06": 0.6, "HISS": -0.5, "r²SCAN": 1.3, "r²SCAN+rVV10": 1.3, "RPBE": 2.8}, "spread_in_decades": 3.3, "rate_over_that_with_D_for_every_moving_H": 1.9}, "reverse at 125 °C": {"log10_per_second": {"HSE06": -7.8, "HISS": -9.7, "r²SCAN": -7.6, "r²SCAN+rVV10": -7.4, "RPBE": -6.2}, "spread_in_decades": 3.5, "rate_over_that_with_D_for_every_moving_H": 1.9}, "reverse at 400 °C": {"log10_per_second": {"HSE06": 0.9, "HISS": -0.2, "r²SCAN": 1.0, "r²SCAN+rVV10": 1.1, "RPBE": 1.8}, "spread_in_decades": 2.0, "rate_over_that_with_D_for_every_moving_H": 1.9}}, "electrons_in_HSE06": {"gap of Ge, eV": 0.67, "start": {"iao_charges": {"H194": -0.05, "F195": -0.52, "H196": 0.43, "Ge6": 0.01}}, "top": {"iao_charges": {"H194": -0.04, "F195": -0.62, "H196": 0.23, "Ge6": 0.26}}, "end": {"iao_charges": {"H194": -0.01, "F195": -0.54, "H196": 0.02, "Ge6": 0.44}}}, "ends_in_HSE06": {"start": [{"atom": "H194", "bonds_angstrom": {"Ge6": 1.53}}, {"atom": "F195", "bonds_angstrom": {"H196": 0.976}}, {"atom": "H196", "bonds_angstrom": {"F195": 0.976}}, {"atom": "Ge6", "bonds_angstrom": {"H194": 1.53, "Ge16": 2.418, "Ge9": 2.424, "Ge100": 2.425}, "bond_angles_degrees": [101.7, 105.1, 107.2, 110.4, 111.9, 119.6]}], "end": [{"atom": "H194", "bonds_angstrom": {"H196": 0.743}}, {"atom": "F195", "bonds_angstrom": {"Ge6": 1.777}}, {"atom": "H196", "bonds_angstrom": {"H194": 0.743}}, {"atom": "Ge6", "bonds_angstrom": {"F195": 1.777, "Ge16": 2.421, "Ge9": 2.441, "Ge100": 2.446}, "bond_angles_degrees": [96.3, 101.9, 109.8, 109.9, 113.8, 121.6]}]}, "near_atoms_in_HSE06_angstrom": {"start": {"H196": [-1.08, 0.87, -1.44], "H194": [-0.09, -0.02, 0.39], "F195": [-1.98, 1.0, -1.1], "Ge6": [-1.16, -1.0, 0.88], "O168": [0.16, 0.36, -2.06], "Ge128": [1.32, 1.74, -1.82], "Ge3": [2.05, 2.11, 0.66], "Ge100": [-2.52, -1.76, -0.97], "O149": [-1.56, -1.85, -2.46], "Ge116": [-0.68, -0.61, -3.31], "Ge9": [0.17, -2.59, 2.13], "Ge16": [-2.59, 0.31, 2.33], "Ge12": [2.92, 0.31, 2.16], "Ge11": [0.19, 3.08, 2.0], "O178": [0.16, 2.94, -2.32], "O161": [3.16, -2.45, 0.2], "O176": [-4.03, -0.95, -1.32], "Ge24": [-1.13, 1.74, 3.61], "O174": [-2.9, 3.15, 0.23], "Ge1": [1.98, -3.64, 0.8], "Ge7": [-3.88, 1.84, 0.96], "O153": [-1.84, 0.3, -4.24], "O179": [1.34, -4.2, -0.73], "O140": [0.53, -1.36, -4.26], "O160": [-3.05, -3.42, -0.64], "Ge111": [-4.91, 0.47, -0.78], "O180": [2.42, -3.32, -3.21], "O191": [-3.1, 2.73, -3.35], "Ge120": [2.22, -4.68, -2.16], "O173": [-5.31, 1.55, -2.09]}, "top, those over 0.1 Å from the start": {"H196": [0.0, 0.0, 0.0], "H194": [0.34, -0.8, 0.09], "F195": [-0.86, 1.02, 0.21], "Ge6": [-1.25, -1.1, 0.92], "O168": [0.48, 0.19, -2.16], "O149": [-1.43, -1.88, -2.42], "O178": [0.02, 2.83, -2.39], "O176": [-3.74, -0.61, -1.57], "O174": [-2.91, 3.06, 0.15], "O153": [-1.81, 0.32, -4.12], "O140": [0.43, -1.44, -4.41], "O160": [-3.23, -3.3, -0.72], "O180": [2.29, -3.37, -3.21], "O191": [-3.11, 2.7, -3.24], "O173": [-5.42, 1.68, -1.96]}, "end, those over 0.1 Å from the start": {"H196": [0.93, -1.58, -0.96], "H194": [0.69, -2.28, -1.02], "F195": [-0.09, 0.28, 0.54], "O168": [0.34, 0.25, -2.15], "Ge100": [-2.48, -1.68, -1.06], "O178": [-0.03, 2.86, -2.27], "O161": [3.22, -2.54, 0.21], "O176": [-3.73, -0.56, -1.57], "O174": [-2.77, 2.93, 0.16], "O179": [1.41, -4.44, -0.65], "O140": [0.49, -1.41, -4.38], "O160": [-3.2, -3.25, -0.67], "O180": [2.27, -3.39, -3.14], "O191": [-3.11, 2.66, -3.25], "Ge120": [2.21, -4.81, -2.15], "O173": [-5.44, 1.69, -1.94]}}, "other_routes_in_r²SCAN": ["Its top lies 0.07 eV over the given one's."], "run_times": ["r²SCAN relaxation in our DFT code (193 atoms): 119 s on 16 vCPUs (AMD EPYC).", "r²SCAN single point with a search for lower states in our DFT code, 5 runs (193 to 195 atoms): 159 to 460 s each on 16 vCPUs (AMD EPYC, Intel Xeon).", "sketches of the reaction's routes from a model of springs: 4 s on 2 vCPUs (AMD EPYC).", "searches for saddles and their ends with a learned potential, and not DFT (195 atoms): 142 s on one shared H100.", "r²SCAN single point in our DFT code, 3 runs (195 atoms): 52 to 92 s each on 16 vCPUs (AMD EPYC, Intel Xeon).", "r²SCAN relaxation of a reaction's end in our DFT code, 5 runs (193 to 195 atoms): 114 to 311 s each on 16 vCPUs (AMD EPYC, Intel Xeon).", "r²SCAN elastic band in our DFT code, 2 runs (195 atoms): 593 to 687 s each on 32 vCPUs (AMD EPYC).", "HSE06 relaxation in our DFT code (193 atoms): 317 s on 32 vCPUs (AMD EPYC).", "HSE06 single point with a search for lower states in our DFT code (193 atoms): 48 s on one H200.", "HSE06 relaxation of a reaction's end in our DFT code, 2 runs (195 atoms): 203 to 241 s each on 32 vCPUs (AMD EPYC).", "HSE06 elastic band in our DFT code (195 atoms): 5,082 s on 32 vCPUs (AMD EPYC).", "HSE06 single point with a search for lower states in our DFT code, 4 runs (193 to 195 atoms): 43 to 44 s each on one H100.", "HSE06 relaxation of a reaction's end in our DFT code (193 atoms): 17 s on one H100.", "HISS single point with a search for lower states in our DFT code, 4 runs (193 to 195 atoms): 58 to 59 s each on one H100.", "HISS single point with a search for lower states in our DFT code (193 atoms): 60 s on one H200.", "RPBE single point with a search for lower states in our DFT code, 5 runs (193 to 195 atoms): 150 to 481 s each on 16 vCPUs (AMD EPYC, Intel Xeon).", "r²SCAN+rVV10 single point with a search for lower states in our DFT code, 5 runs (193 to 195 atoms): 180 to 429 s each on 16 vCPUs (AMD EPYC, Intel Xeon).", "r²SCAN displacements of hydrogen in our DFT code, 3 runs (195 atoms): 465 to 1,073 s each on 16 vCPUs (AMD EPYC, Intel Xeon)."]}